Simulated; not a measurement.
{"formula": "Ba2Al6O11", "space_group": "Pnnm", "property": "electric field gradients and quadrupole couplings", "method": {"name": "r²SCAN", "program": "dft", "known_error": "In our tests on 74 crystals, 83 quadrupole couplings of various elements lay typically 10% from the measured ones, and within 25% four times in five, though small ones can be far off."}, "notes": ["The gradients are for atoms at rest. Vzz is the tensor's principal value of largest size. A coupling is the size of eQVzz/h, for the isotope's tabulated quadrupole moment Q (Stone, IAEA, INDC(NDS)-0833, 2021). A site's number counts its element's sites in the structure's order.", "The remaining notes are on the crystal's structure and ground state.", "The gap in r²SCAN is typically 20 to 30% too narrow, by our tests."], "structure": {"cell": {"a": 4.923, "b": 22.766, "c": 8.483}, "sites": [["Ba", "4g", 0.0305, 0.1558, 0], ["Ba", "4g", 0.3936, 0.6386, 0], ["Al", "2a", 0, 0, 0], ["Al", "2c", 0, 0.5, 0], ["Al", "4e", 0, 0, 0.3327], ["Al", "8h", 0.011, 0.4274, 0.3194], ["Al", "8h", 0.1129, 0.2869, 0.2039], ["O", "4g", 0.0649, 0.2953, 0], ["O", "4g", 0.3274, 0.4579, 0], ["O", "4g", 0.3338, 0.0565, 0], ["O", "8h", 0.011, 0.3501, 0.3058], ["O", "8h", 0.0365, 0.7792, 0.2644], ["O", "8h", 0.1519, 0.9538, 0.1626], ["O", "8h", 0.1763, 0.5461, 0.1601]], "relaxed_in": "r²SCAN", "starting_structure": "a guess, made by putting other elements into another crystal's structure, and relaxing or resizing it with learned potentials"}, "values": {"sites": {"Ba1": {"Vzz_1e21_V_per_m2": 7.63, "asymmetry": 0.08, "isotope": "137Ba", "quadrupole_coupling_size_MHz": 43.5, "highest_NQR_line_MHz": 21.8}, "Ba2": {"Vzz_1e21_V_per_m2": -18.2, "asymmetry": 0.53, "isotope": "137Ba", "quadrupole_coupling_size_MHz": 104, "highest_NQR_line_MHz": 54.2}, "Al1": {"Vzz_1e21_V_per_m2": 3.34, "asymmetry": 0.04, "Vzz_axis": "towards a neighbouring O", "isotope": "27Al", "quadrupole_coupling_size_MHz": 11.8, "highest_NQR_line_MHz": 3.55}, "Al2": {"Vzz_1e21_V_per_m2": -1.58, "asymmetry": 0.2, "Vzz_axis": "towards a neighbouring O", "isotope": "27Al", "quadrupole_coupling_size_MHz": 5.61, "highest_NQR_line_MHz": 1.67}, "Al3": {"Vzz_1e21_V_per_m2": 0.65, "asymmetry": 0.11, "Vzz_axis": "along b", "isotope": "27Al", "quadrupole_coupling_size_MHz": 2.32, "highest_NQR_line_MHz": 0.693}, "Al4": {"Vzz_1e21_V_per_m2": -1.34, "asymmetry": 0.77, "Vzz_axis": "at 23° to its shortest bond (to O)", "isotope": "27Al", "quadrupole_coupling_size_MHz": 4.77, "highest_NQR_line_MHz": 1.31}, "Al5": {"Vzz_1e21_V_per_m2": -0.8, "asymmetry": 0.2, "Vzz_axis": "at 30° to its shortest bond (to O)", "isotope": "27Al", "quadrupole_coupling_size_MHz": 2.83, "highest_NQR_line_MHz": 0.841}, "O1": {"Vzz_1e21_V_per_m2": 3.76, "asymmetry": 0.38, "isotope": "17O", "quadrupole_coupling_size_MHz": 2.33, "highest_NQR_line_MHz": 0.68}, "O2": {"Vzz_1e21_V_per_m2": -2.38, "asymmetry": 0.41, "isotope": "17O", "quadrupole_coupling_size_MHz": 1.47, "highest_NQR_line_MHz": 0.428}, "O3": {"Vzz_1e21_V_per_m2": -4.32, "asymmetry": 0.11, "isotope": "17O", "quadrupole_coupling_size_MHz": 2.67, "highest_NQR_line_MHz": 0.8}, "O4": {"Vzz_1e21_V_per_m2": 3.33, "asymmetry": 0.1, "isotope": "17O", "quadrupole_coupling_size_MHz": 2.06, "highest_NQR_line_MHz": 0.616}, "O5": {"Vzz_1e21_V_per_m2": 2.47, "asymmetry": 0.6, "isotope": "17O", "quadrupole_coupling_size_MHz": 1.53, "highest_NQR_line_MHz": 0.433}, "O6": {"Vzz_1e21_V_per_m2": -3.51, "asymmetry": 0.74, "isotope": "17O", "quadrupole_coupling_size_MHz": 2.17, "highest_NQR_line_MHz": 0.601}, "O7": {"Vzz_1e21_V_per_m2": -3.27, "asymmetry": 0.56, "isotope": "17O", "quadrupole_coupling_size_MHz": 2.03, "highest_NQR_line_MHz": 0.577}}}, "ground_state": {"method": "r²SCAN", "program": "dft", "energy_above_hull_meV_per_atom": 0, "magnetic_order": "none"}, "notes_on_the_results": {"notes": ["By Löwdin's projections, Al1's p orbital along the axis of Vzz holds 0.40 electrons, and the two across it 0.42 each on average; Al2's p orbital along the axis of Vzz holds 0.43 electrons, and the two across it 0.42 each on average; Al4's p orbital along the axis of Vzz holds 0.42 electrons, and the two across it 0.39 each on average. These counts move charge from anions to cations, so they compare only between sites with like neighbours, and to about 0.03 electron. In our tests an imbalance of under 0.2 electron followed the gradient poorly."]}, "run_times": {"this_property": ["r²SCAN single point with electric field gradients (76 atoms, 48 k-points): 28 s on 16 vCPUs (AMD EPYC).", "r²SCAN single point (76 atoms, 48 k-points): 79 s on 16 vCPUs (AMD EPYC).", "Together these used 29 vCPU-minutes."]}}